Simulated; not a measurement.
{"formula": "AlTi4N3", "space_group": "P6_3/mmc", "property": "the optical frequencies, with the atoms that move in each", "method": {"name": "lattice dynamics at Γ, starting from the crystal as relaxed in revPBE", "program": "our DFT code", "run_in": "revPBE", "as_run": ["Our DFT code calculated the vibrations at Γ by perturbation theory in revPBE, for the relaxed crystal."], "in_general": "The harmonic frequencies at the zone centre of the primitive cell are calculated in the ground state's own method and magnetic order, for a metal or an insulator. They leave out the longitudinal shift, anharmonicity and the rest of the zone, so they can't show that a crystal is stable. Against 15 or more crystals' measurements, r²SCAN's and HSE06's highest frequency was typically 2 or 3% off, more if soft. Our DFT code gives the force constants, or VASP the forces on displaced atoms, from which our own scripts take them. The scripts impose the crystal's symmetry and the acoustic sum rule, and find the modes."}, "notes": ["Our DFT code calculated the vibrations at Γ by perturbation theory in revPBE, for the relaxed crystal."], "values": {"lowest_optical_vibration_at_Γ_in_cm⁻¹": 66, "highest_vibration_at_Γ_without_the_longitudinal_shift_in_cm⁻¹": 584}, "structure": {"cell": {"a": 3.007, "c": 23.588}, "sites": [["Al", "2c", "1/3", "2/3", 0.25], ["Ti", "4e", 0, 0, 0.1541], ["Ti", "4f", "1/3", "2/3", 0.0539], ["N", "2a", 0, 0, 0], ["N", "4f", "1/3", "2/3", 0.6054]], "relaxed_in": "revPBE", "starting_structure": "a measured one from the Crystallography Open Database"}, "notes_on_the_results": {"notes": ["Optical vibrations at Γ in cm⁻¹, each with the element that has the largest share of its kinetic energy: 66 (×2, 81% Ti), 93 (×2, 63% Ti), 101 (81% Ti), 135 (×2, 88% Ti), 150 (66% Ti), 153 (×2, 63% Al), 176 (×2, 62% Al), 201 (×2, 97% Ti), 207 (×2, 72% Ti), 216 (88% Ti), 221 (×2, 100% Ti), 221 (×2, 91% Ti), 268 (50% Al), 321 (61% Al), 333 (96% Ti), 364 (60% Ti), 386 (100% Ti), 394 (87% Ti), 471 (×2, 89% N), 471 (×2, 89% N), 534 (82% N), 535 (82% N), 547 (88% N), 551 (88% N), 554 (×2, 89% N), 556 (×2, 89% N), 565 (×2, 88% N), 566 (×2, 88% N), 576 (96% N), 584 (95% N).", "Each element's frequency in cm⁻¹, if one of its atoms moved in every primitive cell, all in step, with the other atoms held, as a root mean square over sites and directions: Al 217, Ti 259 and N 511. That leaves out the forces between an atom and its own copies, the nearest 3.0 Å away, so an atom that moved alone could be far faster. The root mean square of all the frequencies at Γ, with the three acoustic ones as zero, is 370 cm⁻¹."]}, "run_times": {"this_calculation": ["Our DFT code, revPBE DFPT Γ-point phonons with their ground state (16 atoms, 768 k-points): 3.1 min on 16 vCPUs (AMD EPYC)."]}}